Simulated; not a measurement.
{"formula": "SmPd2As2", "space_group": "I4/mmm", "property": "optical response and colour of a metal", "method": {"name": "r²SCAN", "program": "our DFT code", "known_error": "In our tests on 21 metals, its reflectance near 633 nm missed the measured one by 4 percentage points in the median, but by 19 to 28 in copper, TiN and AuAl₂, and in an earlier test by 38 in VN."}, "notes": ["The spectrum is that of independent particles, without local fields or spin–orbit coupling. The free electrons' damping isn't calculated, but taken as 0.1 eV. The transitions between bands are smeared by 0.1 eV, and their lifetimes, which would smooth peaks and dips, are left out.", "A reflectance is a flat surface's at normal incidence, and the colour is that of its mirror reflection in daylight. They and ε are means over polarisations. The film is free-standing and has that mean ε, and the sunlight is AM1.5G. The sphere is far smaller than the wavelength, and a value for a range is a mean over photon energy.", "The 4f electrons of Sm are held in the core, so every transition from or to them is missing.", "The lowest plasmon is taken as the first energy at which ε₁ rises through zero with an ε₂ under 2, or under 5 if that zero is sharp. The strongest peak of energy loss can lie far higher. Over 8 eV ε₁ often grazes zero, so the plasmon can be many eV wide, and another zero could have counted. Its energy hasn't been tested against measurement.", "The remaining notes are on the crystal's structure and ground state.", "A real form can lie above another if it is made at high pressure or temperature. DFT can also misrank two forms, as r²SCAN puts rutile above anatase, and hcp Co above bcc.", "Sm is calculated as trivalent, with its 4f electrons held in the core, so their moment and levels are left out. Its PAW file is pslibrary's, regenerated with an added f projector that was set by agreement with VASP."], "caution": "The crystal's structure or ground state is in some doubt; see the notes after the results.", "values": {"unscreened_plasma_energy_of_free_electrons_eV": 4.3, "least_unscreened_plasma_energy_over_polarisations_eV": 4.04, "polarisation_of_plasmon_and_onset": "along c", "lowest_plasmon_eV": 14.54, "interband_onset_eV": null, "reflectance_percent": {"450 nm": 45, "550 nm": 47, "633 nm": 51, "650 nm": 51}, "permittivity_at_633_nm": {"ε1": 0.26, "ε2": 13}, "interband_ε2": {"0.5 eV": 39, "0.75 eV": 39, "1 eV": 34, "1.25 eV": 26, "1.5 eV": 19, "2 eV": 13, "3 eV": 12, "5 eV": 7.3}, "colour_CIELAB": {"L*": 74, "a*": 2, "b*": 3, "C*": 3}, "sunlight_absorbed_by_an_opaque_piece_percent": 46, "daylight_through_a_10_nm_film_percent": 34, "width_of_hyperbolic_range_eV": 0.0, "absorption_of_a_small_sphere_in_water_um2_per_um3": {"400 to 700 nm": 18, "700 to 1350 nm": 6.4}, "mean_interband_ε2_from_800_to_2500_nm": 32}, "structure": {"cell": {"a": 4.232, "c": 10.478}, "sites": [["Sm", "2a", 0, 0, 0], ["Pd", "4d", 0, 0.5, 0.25], ["As", "4e", 0, 0, 0.3823]], "relaxed_in": "r²SCAN", "starting_structure": "a calculated one from the Materials Project"}, "ground_state": {"method": "r²SCAN", "program": "our DFT code", "energy_above_hull_meV_per_atom": 57, "magnetic_order_without_4f_moments": "none"}, "notes_on_the_results": {"notes": ["The free electrons' plasma energy is 4.30 eV (4.0 across c and 4.8 along c). The plasmon is given for light polarised along c, where the crystal conducts best. That polarisation's ε₁ first rises through zero at 3.42 eV, but with an ε₂ of 6.8 that is too damped to count as a plasmon. The lowest zero that is sharp, or has little loss, is the plasmon at 14.54 eV.", "Up to 8 eV, the mean ε₂ of the transitions between bands has local peaks of 43 at 0.6 eV and 8.6 at 6.7 eV. For light polarised along c, the ε₂ of the transitions between bands is already over 1 at 0.3 eV, the lowest energy that is looked at, so no onset is given. A clear window, in which it stays under 1 just above the plasmon, is looked for only where the plasmon lies under 5 eV.", "At 633 nm, by axis, ε is 5.8 + 14i across c and −11 + 11i along c. Depending on the polarisation, it reflects 42% across c and 69% along c, a contrast of 26 points by the unrounded values.", "The absorption of a small sphere of it in water has no strong, clear peak between 0.5 and 5 eV, but rises to 50 μm² per μm³ by 5 eV. The sphere's plasmon needs ε₁ near −3.5 and a small ε₂.", "From 1.25 eV to 3.42 eV, ε₁ is negative for one polarisation and positive for another, and that is the widest of several such stretches. But to count as hyperbolic it has to be larger in size than ε₂ in both, and no such range is 0.05 eV wide. Within that stretch it comes nearest at 1.88 eV, where ε is 5.8 + 13i across c and −13 + 13i along c.", "The remaining notes are on the crystal's structure and ground state.", "Another structure of this formula, one built by analogy with a form of SmNi₂As₂, in space group P4/nmm, lies 9 meV per atom below the crystal."]}, "run_times": {"this_property": ["Our DFT code, r²SCAN single point with independent-particle optics (5 atoms, 600 k-points, 43 empty bands): 3.2 min on 4 vCPUs (AMD EPYC)."]}}